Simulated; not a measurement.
{"title": "On β-ZrF₄(100), one Zr atom takes 2 OH in exchange for the surface's halide", "sort": "ligand exchange", "process": "A model of a step in thermal atomic layer etching. Materials and reagents are varied systematically, so this pair needn't be a known or workable etch.", "surface": "β-ZrF₄(100). The reacting atom is one of the top Zr atoms, chosen for its low coordination. It starts with 6 F as neighbours, of which 1 F is terminal.", "notation": "Each energy is that of its equation's right side less the left, so it's negative where energy is released. What isn't in square brackets is a gas.", "series": [{"series": "On fluorides and fluorinated surfaces, a metal atom takes 2 OH in exchange for the surface's halide", "what_changes": "the surface", "here": "β-ZrF₄(100)"}, {"series": "On β-ZrF₄(100), one Zr atom takes 2 of an anionic ligand in exchange for the surface's halide", "what_changes": "the ligand", "here": "OH"}, {"series": "On β-ZrF₄(100), one Zr atom takes one OH after another", "what_changes": "their number", "here": 2}], "method": {"slab": "The slab was cut from the crystal, at r²SCAN+rVV10's lattice, as a stoichiometric and nonpolar one whose ending the learned potential PET-MAD chose. Both its sides were relaxed in r²SCAN+rVV10 before its lowest atoms were held. For this record DFT relaxed all but the 54 held atoms of the slab's 160 (Zr₃₂F₁₂₈), in a periodic cell of 12.59 by 12.59 Å at 75° (1.54 nm²) that is 32.5 Å high.", "dft": "Plane-wave PAW DFT in our DFT code, with a cutoff of 570 eV (around which the plane waves fade out), the Γ point alone, Gaussian smearing of 0.02 eV and a dipole correction. Each gas is one molecule in a box, at the same cutoff. Structures were converged on r²SCAN+rVV10's own forces, to 0.03 eV/Å unless a doubt says otherwise, by our optimiser, in which a learned potential only chooses the next point. Each energy is then a single point with a search for lower electronic states, magnetic ones included. The values in HSE06-D3(BJ), rev-vdW-DF2, RPBE and ωB97M-V are such single points on r²SCAN+rVV10's structures, and not those methods' own minima or saddles. RPBE has no dispersion term, so can put a state that dispersion binds, as it does a large adsorbed molecule, far too high.", "search": "Each changed surface was searched with the potential PET-MAD-S 1.6, learned from r²SCAN without spin, with D3(BJ) added, in 144 to 480 relaxations from random starts, short hot dynamics, ligands placed anew and hops of anions. Only forms in which every ligand is whole and bonded to the reacting atom, and no other metal atom has moved by over 1.6 Å, were counted. Those counts include a deeper search, from new starts and with more moves of anions, for the surface with 2 OH on its Zr atom and 2 F fewer and the surface without its Zr atom and 4 F. The vacancy was also searched without the limit on moves, which gained 0.1 eV at most. Molecules' shapes and spins were searched with the learned potential OrbMol-v2. DFT relaxed the lowest one or few of each, and its own lowest is given. A lower form may exist.", "crystal": "The bulk crystal is ZrF₄ in the space group C2/c, relaxed in r²SCAN+rVV10, with a 3×3×4 mesh of k-points."}, "known_errors": ["This sort missed our check against the temperatures at which chlorosilanes and TiCl₄ begin to etch fluoride powders, which tests only an order. Over 17 cases, the energy of an atom's whole removal from one flat face in r²SCAN+rVV10 put 28 of 38 like pairs (74%) in the measured order, where the mark was 75% and chance gives 50%. Those cases rest on seven slabs, and no other ligand or sort of surface was tested.", "A search with twice the effort and another seed led DFT to a form of one of the changed surfaces over 0.1 eV lower in 11 of 46 repeated cases (by up to 1.33 eV). Those repeats were made without any deeper search. On halides, slabs with 1.5 to 2.1 times the atoms changed 12 cases' energies by 0.076 eV on average (2.1% of their mean size), and by at most 0.22. VASP, on the same structures and where it found the same total moments, changed 26 cases' energies by 0.035 eV on average (1.3% of their mean size), and by at most 0.18. A finer k-mesh changed 24 cases' energies by 0.007 eV on average (0.2% of their mean size), and by at most 0.08.", "With two or more ligands on the atom, one search alone can miss a far lower form. ", "Molecules and crystals passed our check of the changes between like cases, against measured or tabulated enthalpies, which include the vibrations that these energies lack. r²SCAN+rVV10's mean errors, with their shares of the enthalpies' mean size, were 0.17 eV (5%) for 19 sublimations of halides, 0.10 eV (9%) for 13 gaseous dimers and adducts, 0.31 eV (33%) for 9 gas reactions that each exchange two to four F for Cl (half of it from InF₃ alone) and 0.33 eV (35%) for 4 reactions that form gaseous acetylacetonates. In the first two groups its values mostly lie above the enthalpies. On r²SCAN+rVV10's structures the four shares were 4, 8, 50 and 52% in HSE06-D3(BJ); 11, 10, 39 and 46% in rev-vdW-DF2; 43, 42, 41 and 53% in RPBE; 4, 5, 35 and 24% in ωB97M-V.", "Energies are electronic ones, extrapolated to no smearing, with no zero-point, thermal or entropy terms and no spin–orbit coupling. They hold for this slab and coverage, and the slab's size wasn't varied for this case.", "These are differences between minima. No barrier was calculated, nor any decomposition of the ligands, and each gas is the one written molecule, though some would condense or form larger ones."], "values": [{"quantity": "energy to take up the last ligand from its acid", "definition": "[the surface with 1 OH on its Zr atom and 1 F fewer] + H₂O → [the surface with 2 OH on its Zr atom and 2 F fewer] + HF", "eV": {"r²SCAN+rVV10": 0.32, "HSE06-D3(BJ)": 0.28, "rev-vdW-DF2": 0.29, "RPBE": 0.4, "ωB97M-V": 0.27}, "agreement": "The 4 methods with dispersion agree on the sign, and span 0.05 eV, or 16% of r²SCAN+rVV10's value. RPBE, without dispersion, has the same sign as r²SCAN+rVV10."}, {"quantity": "energy for the atom to leave with its ligands", "definition": "[the surface with 2 OH on its Zr atom and 2 F fewer] → [the surface without its Zr atom and 4 F] + ZrF₂(OH)₂", "eV": {"r²SCAN+rVV10": 3.96, "HSE06-D3(BJ)": 3.61, "rev-vdW-DF2": 3.07, "RPBE": 1.08, "ωB97M-V": 3.97}, "agreement": "The 4 methods with dispersion agree on the sign, and span 0.90 eV, or 23% of r²SCAN+rVV10's value. RPBE, without dispersion, has the same sign as r²SCAN+rVV10."}, {"quantity": "energy for the atom to leave as its plain halide", "definition": "[the starting surface] → [the surface without its Zr atom and 4 F] + ZrF₄", "eV": {"r²SCAN+rVV10": 3.45, "HSE06-D3(BJ)": 3.1, "rev-vdW-DF2": 2.56, "RPBE": 0.65, "ωB97M-V": 3.49}, "agreement": "The 4 methods with dispersion agree on the sign, and span 0.93 eV, or 27% of r²SCAN+rVV10's value. RPBE, without dispersion, has the same sign as r²SCAN+rVV10."}, {"quantity": "energy of the whole removal from this site", "definition": "[the starting surface] + 2 H₂O → [the surface without its Zr atom and 4 F] + ZrF₂(OH)₂ + 2 HF", "eV": {"r²SCAN+rVV10": 4.55, "HSE06-D3(BJ)": 4.11, "rev-vdW-DF2": 3.62, "RPBE": 1.81, "ωB97M-V": 4.49}, "agreement": "The 4 methods with dispersion agree on the sign, and span 0.93 eV, or 20% of r²SCAN+rVV10's value. RPBE, without dispersion, has the same sign as r²SCAN+rVV10."}, {"quantity": "energy of the whole removal from the bulk crystal", "definition": "[one Zr atom's share of the bulk crystal] + 2 H₂O → ZrF₂(OH)₂ + 2 HF", "eV": {"r²SCAN+rVV10": 3.69, "HSE06-D3(BJ)": 3.3, "rev-vdW-DF2": 2.94, "RPBE": 1.54, "ωB97M-V": 3.62}, "agreement": "The 4 methods with dispersion agree on the sign, and span 0.75 eV, or 20% of r²SCAN+rVV10's value. RPBE, without dispersion, has the same sign as r²SCAN+rVV10."}], "states": {"about": "All of these are r²SCAN+rVV10's, unless a key names another method. An atom's number is its place in the cell, and a bonded neighbour is any atom within about 1.3 times the sum of the covalent radii. A slab's gap and edges are those of the whole thin slab at its k-points, surface states and underside included, so they aren't the material's own. Where a molecule has no bound empty level, its LUMO is a state of its box. The dipole is the whole cell's, and is positive where its positive end is on top. Numbers differ from state to state. Positions are those of the reacting atom, its ligands and their bonded neighbours, or of the atoms around a vacancy, with the vacuum along +z.", "each": [{"state": "the starting surface", "formula": "Zr₃₂F₁₂₈", "bonded_neighbours_Å": {"Zr25": "F143 1.87, F133 2.02, F110 2.03, F119 2.04, F124 2.05, F116 2.12"}, "bonds_that_tie_it_to_the_surface_Å": {"Zr25": [2.02, 2.03, 2.04, 2.05, 2.12]}, "bader_charges_e": {"Zr25": 2.88}, "gap_eV": {"r²SCAN+rVV10": 5.56, "HSE06-D3(BJ)": 7.06}, "band_edges_from_the_vacuum_eV": {"r²SCAN+rVV10": {"highest_filled": -10.82, "lowest_empty": -5.26}, "HSE06-D3(BJ)": {"highest_filled": -11.98, "lowest_empty": -4.92}}, "dipole_e_Å": 0.01, "positions_Å": "Zr25 15.18 11.83 17.91; F110 17.09 11.22 18.23; F116 15.98 12.85 16.23; F119 13.26 11.81 17.20; F124 15.23 10.32 16.52; F133 14.82 13.74 18.44; F143 14.66 11.03 19.52"}, {"state": "the surface with 1 OH on its Zr atom and 1 F fewer", "formula": "Zr₃₂HOF₁₂₇", "other_starts_relaxed_by_dft_lie_higher_by_eV": [0.02, 0.11, 0.12], "bonded_neighbours_Å": {"Zr25": "F142 1.88, F110 2.04, F119 2.04, F124 2.08, F116 2.10, O160 2.08"}, "bonds_that_tie_it_to_the_surface_Å": {"Zr25": [2.04, 2.04, 2.08, 2.1]}, "ligands'_bonds_to_metal_atoms_Å": ["OH: O160–Zr24 2.26, O160–Zr25 2.08"], "rise_from_its_starting_place_Å": 0.0, "bader_charges_e": {"Zr25": 2.86, "O160": -1.26, "sum over the ligands": -0.64}, "gap_eV": {"r²SCAN+rVV10": 5.1, "HSE06-D3(BJ)": 6.48}, "dipole_e_Å": 0.15}, {"state": "the surface with 2 OH on its Zr atom and 2 F fewer", "formula": "Zr₃₂H₂O₂F₁₂₆", "other_starts_relaxed_by_dft_lie_higher_by_eV": [0.07, 0.09, 0.1], "bonded_neighbours_Å": {"Zr25": "O159 1.88, O161 2.09, F110 2.05, F119 2.06, F124 2.09, F116 2.13"}, "bonds_that_tie_it_to_the_surface_Å": {"Zr25": [2.05, 2.06, 2.09, 2.13]}, "ligands'_bonds_to_metal_atoms_Å": ["OH: O159–Zr25 1.88", "OH: O161–Zr24 2.26, O161–Zr25 2.09"], "rise_from_its_starting_place_Å": 0.02, "bader_charges_e": {"Zr25": 2.82, "O159": -1.21, "O161": -1.26, "sum over the ligands": -1.22}, "gap_eV": {"r²SCAN+rVV10": 4.92, "HSE06-D3(BJ)": 6.23}, "band_edges_from_the_vacuum_eV": {"r²SCAN+rVV10": {"highest_filled": -9.6, "lowest_empty": -4.68}, "HSE06-D3(BJ)": {"highest_filled": -10.56, "lowest_empty": -4.33}}, "dipole_e_Å": 0.5, "positions_Å": "Zr24 13.86 15.70 17.95; Zr25 15.17 11.83 17.93; F110 17.11 11.22 18.23; F116 15.96 12.87 16.25; F119 13.28 11.85 17.12; F124 15.25 10.31 16.49; O159 14.55 10.99 19.50; H160 14.09 10.55 20.21; O161 14.89 13.79 18.60; H162 14.69 13.79 19.55"}, {"state": "H₂O", "formula": "H₂O", "bonded_neighbours_Å": {"H1": "O2 0.96"}, "bader_charges_e": {"H1": 0.57, "O2": -1.14}}, {"state": "HF", "formula": "HF", "bonded_neighbours_Å": {"H1": "F2 0.92"}, "bader_charges_e": {"H1": 0.72, "F2": -0.72}}, {"state": "the surface without its Zr atom and 4 F", "formula": "Zr₃₁F₁₂₄", "other_starts_relaxed_by_dft_lie_higher_by_eV": [0.0, 0.06, 0.11, 0.2], "bonded_neighbours_Å": {"F121": "Zr27 1.91", "F129": "Zr24 1.89", "F109": "Zr21 1.89", "Zr24": "F139 1.89, F129 1.89, F114 2.02, F115 2.12, F140 2.15, F120 2.17", "Zr21": "F109 1.89, F137 1.89, F138 2.05, F110 2.08, F112 2.13, F124 2.15", "Zr23": "F144 1.86, F111 2.04, F113 2.07, F116 2.07, F132 2.08, F123 2.09", "Zr26": "F89 2.03, F69 2.04, F120 2.05, F91 2.05, F67 2.09, F131 2.10, F128 2.11", "F116": "Zr23 2.07, Zr7 2.21"}, "gap_eV": {"r²SCAN+rVV10": 5.34, "HSE06-D3(BJ)": 6.87}, "dipole_e_Å": -0.05, "positions_Å": "Zr21 18.72 9.60 18.00; Zr23 11.12 11.19 16.97; Zr24 13.94 15.61 17.89; Zr26 16.74 14.57 15.05; F109 17.22 10.01 19.06; F116 12.07 10.85 15.17; F121 15.20 10.43 16.27; F129 13.27 13.93 18.42"}, {"state": "ZrF₂(OH)₂", "formula": "ZrH₂O₂F₂", "bonded_neighbours_Å": {"Zr1": "F3 1.91, F2 1.91, O6 1.92, O4 1.92"}, "bader_charges_e": {"Zr1": 2.72, "F2": -0.71, "F3": -0.71, "O4": -1.27, "O6": -1.27}, "homo_lumo_gap_eV": {"r²SCAN+rVV10": 7.4, "HSE06-D3(BJ)": 8.36}, "positions_Å": "Zr1 7.93 7.74 8.47; F2 6.47 6.51 8.67; F3 9.55 6.75 8.22; O4 8.07 8.80 10.06; H5 8.12 9.49 10.71; O6 7.62 8.83 6.92; H7 7.47 9.53 6.29"}, {"state": "ZrF₄", "formula": "ZrF₄", "bonded_neighbours_Å": {"Zr1": "F5 1.90, F3 1.90, F2 1.90, F4 1.90"}, "bader_charges_e": {"Zr1": 2.75, "F5": -0.69}}]}, "run_times": ["r²SCAN+rVV10 relaxation in our DFT code, with the learned potential PET-MAD choosing the steps, 19 runs (155 to 162 atoms): 52 to 309 s each on 16 vCPUs (AMD EPYC, Intel Xeon).", "r²SCAN+rVV10 single point in our DFT code, with a search for lower electronic states, 19 runs (155 to 162 atoms): 105 to 413 s each on 16 vCPUs (AMD EPYC, AMD EPYC 9755, Intel Xeon).", "search for low forms with the learned potential PET-MAD and D3(BJ), 5 runs (155 to 162 atoms): 1,830 to 5,635 s each on 16 vCPUs (AMD EPYC, Intel Xeon).", "search for low forms with the learned potential PET-MAD and D3(BJ), 3 runs (155 to 160 atoms): 2,904 to 3,748 s each on 32 vCPUs (AMD EPYC).", "rev-vdW-DF2 single point in our DFT code, with a search for lower electronic states, 5 runs (155 to 162 atoms): 51 to 164 s each on 16 vCPUs (AMD EPYC, AMD EPYC 9755).", "RPBE single point in our DFT code, with a search for lower electronic states, 5 runs (155 to 162 atoms): 42 to 136 s each on 16 vCPUs (AMD EPYC, AMD EPYC 9755).", "HSE06-D3(BJ) single point in our DFT code, with a search for lower electronic states, 2 runs (155 to 160 atoms): 21 to 23 s each on one H200.", "ωB97M-V single point in our DFT code, with a search for lower electronic states (160 atoms): 59 s on one H200.", "HSE06-D3(BJ) single point in our DFT code, with a search for lower electronic states, 2 runs (155 to 161 atoms): 22 to 23 s each on one H100.", "ωB97M-V single point in our DFT code, with a search for lower electronic states, 3 runs (155 to 161 atoms): 62 to 72 s each on one H100.", "HSE06-D3(BJ) single point in our DFT code, with a search for lower electronic states (162 atoms): 898 s on 16 vCPUs (Intel Xeon).", "a run of our DFT code that needed more memory (162 atoms): 1,715 s on 16 vCPUs (AMD EPYC 9755).", "ωB97M-V single point in our DFT code, with a search for lower electronic states (162 atoms): 3,812 s on 32 vCPUs (Intel Xeon).", "search for a molecule's low forms with the learned potential OrbMol-v2, 4 runs (2 to 7 atoms): 8 to 23 s each on 8 vCPUs (AMD EPYC, Intel Xeon).", "r²SCAN+rVV10 relaxation of a molecule in our DFT code, with the learned potential OrbMol-v2 choosing the steps, 4 runs (2 to 7 atoms): 12 to 54 s each on 16 vCPUs (AMD EPYC, Intel Xeon).", "r²SCAN+rVV10 single point of a molecule in our DFT code, with a search for lower electronic states, 4 runs (2 to 7 atoms): 32 to 66 s each on 8 vCPUs (AMD EPYC).", "rev-vdW-DF2 single point of a molecule in our DFT code, with a search for lower electronic states, 4 runs (2 to 7 atoms): 18 to 66 s each on 8 vCPUs (AMD EPYC, Intel Xeon).", "RPBE single point of a molecule in our DFT code, with a search for lower electronic states, 4 runs (2 to 7 atoms): 9 to 25 s each on 8 vCPUs (AMD EPYC, AMD EPYC 9755).", "HSE06-D3(BJ) single point of a molecule in our DFT code, with a search for lower electronic states, 2 runs (2 to 3 atoms): 19 to 20 s each on 8 vCPUs (AMD EPYC).", "ωB97M-V single point of a molecule in our DFT code, with a search for lower electronic states, 2 runs (2 to 3 atoms): 66 s each on 8 vCPUs (AMD EPYC).", "HSE06-D3(BJ) single point of a molecule in our DFT code, with a search for lower electronic states (7 atoms): 37 s on 16 vCPUs (AMD EPYC 9755).", "ωB97M-V single point of a molecule in our DFT code, with a search for lower electronic states (7 atoms): 224 s on 16 vCPUs (AMD EPYC 9755).", "HSE06-D3(BJ) single point of a molecule in our DFT code, with a search for lower electronic states (5 atoms): 12 s on one H200.", "ωB97M-V single point of a molecule in our DFT code, with a search for lower electronic states (5 atoms): 14 s on one H200.", "r²SCAN+rVV10 single point of the bulk crystal in our DFT code, with a search for lower electronic states (30 atoms): 18 s on 16 vCPUs (AMD EPYC).", "rev-vdW-DF2 single point of the bulk crystal in our DFT code, with a search for lower electronic states (30 atoms): 11 s on 16 vCPUs (AMD EPYC).", "RPBE single point of the bulk crystal in our DFT code, with a search for lower electronic states (30 atoms): 10 s on 16 vCPUs (AMD EPYC).", "HSE06-D3(BJ) single point of the bulk crystal in our DFT code, with a search for lower electronic states (30 atoms): 23 s on one H200.", "ωB97M-V single point of the bulk crystal in our DFT code, with a search for lower electronic states (30 atoms): 36 s on one H200."]}